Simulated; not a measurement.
{"material": "amorphous La₆₉Hf₁₈Si₁₃ oxide", "family": "amorphous high-κ oxides", "design": {"base": "La", "second": "Si", "second_percent": 13, "third": "Hf", "third_percent": 18, "fourth": null, "fourth_percent": 0, "nitrogen": 0}, "nominal_atomic_percent": {"Hf": 6.78, "La": 25.99, "O": 62.34, "Si": 4.9}, "method": "One cell of this glass, which learned potentials quenched from the melt and DFT then relaxed. One cell's values scatter about the glass's. Springs kept the hot anions from pairing. So fast a quench leaves more disorder than a real glass has, and the composition may really crystallise or unmix. VASP then calculated the cells in r²SCAN+rVV10 at one k-point, without spin. A learned potential proposes how the ions follow a strain or a field, and directions in which it slides are pinned. That can leave one cell's modulus a fifth too high. The moduli are Voigt's averages, an upper bound. Neighbours are counted within 1.32 times the cation's usual distance to its three nearest anions, and their means are over the cations. The mean bond length averages each kind of bond's median. The formation energy is from the elements' crystals and molecules, with no correction. The electrons' responses are plain r²SCAN's. The spectrum is of independent electrons on a finer mesh, with the empty bands raised by HSE06's shift. Tauc's line is fitted where α is 30,000 to 200,000 per cm, and no gap is given where it ends well below the cells' lowest transitions. The index is at 633 nm, from ε∞ in a finite field, with that spectrum's dispersion.", "check_against_measurements": {"summary": "Against measurements on dense films and bulk glasses of oxides and oxynitrides, this method's mean error, and its root-mean-square error in a change, were: density 1% low and 5% (45 cases); Young's modulus 18% low and 21% (29 cases); index 1% high and 3% (34 cases); dielectric constant κ 3% low and 37% (76 cases); Tauc gap 13% low and 23% (31 cases, and 1 with no value). Over amorphous materials of all sorts, they were 1% high and 2% for 50 bond lengths, and 1% high and 13% for 53 coordination numbers. No formation energy or thermal conductivity was compared.", "properties": {"density": {"bar": "met", "least_change_taken_as_resolved": "12%"}, "Young's modulus": {"bar": "missed, with an error in a change of 21% (23% among films), against a bar of 11% and 64% for predicting no change", "least_change_taken_as_resolved": "26%"}, "refractive index": {"bar": "missed, with an error in a change of 4.1% among films, against a bar of 3.5% and 19% for predicting no change", "least_change_taken_as_resolved": "7%"}, "dielectric constant κ": {"bar": "missed, with an error in a change of 37% (45% among films), against a bar of 15% and 90% for predicting no change", "least_change_taken_as_resolved": "57%"}, "Tauc gap": {"bar": "missed, with an error in a change of 23%, against a bar of 9% and 39% for predicting no change", "least_change_taken_as_resolved": "26%"}, "mean bond length": {"bar": "missed, with an error in a change of 2.7% among films, against a bar of 2% and 22% for predicting no change", "least_change_taken_as_resolved": "4%"}, "mean coordination number": {"bar": "missed, with an error in a change of 13% (15% among films), against a bar of 10% and 69% for predicting no change", "least_change_taken_as_resolved": "17%"}}}, "known_limit": "In the comparison with measurements, five of nine films with much La or Zr had a calculated κ of 1.6 to 1.8 times the measured one, though two of LaLuO₃ had a third too little. So a rise in κ that comes from adding either may not be real.", "atoms_in_the_cell": {"Hf": 7, "La": 26, "O": 63, "Si": 5}, "density_g_per_cm3": 6.645, "youngs_modulus_gpa": 104.664, "mean_coordination": 6.605, "mean_bond_length_angstrom": 2.366, "formation_energy_ev_per_atom": -3.686, "bulk_modulus_gpa": 104.791, "shear_modulus_gpa": 39.243, "failures": [], "structure_from_the_learned_potential": {"cubic_cell_side_angstrom": 11.483, "positions_angstrom": {"Hf": [[3.36, 7.001, 5.739], [9.741, 11.256, 4.277], [9.003, 8.076, 8.725], [8.639, 0.214, 7.179], [2.291, 11.005, 0.824], [8.361, 6.061, 11.322], [4.717, 6.846, 11.257]], "La": [[0.521, 8.65, 3.532], [3.768, 2.694, 1.788], [5.73, 9.724, 6.195], [0.143, 2.046, 6.83], [5.613, 3.464, 10.559], [6.24, 6.052, 7.656], [3.664, 3.255, 5.474], [4.697, 9.385, 2.869], [0.755, 3.121, 11.128], [0.135, 5.782, 6.379], [10.636, 0.073, 9.703], [9.404, 3.906, 8.936], [8.778, 1.972, 0.995], [3.065, 8.721, 8.769], [6.291, 10.242, 9.663], [2.63, 11.234, 5.178], [0.657, 2.118, 3.245], [2.753, 6.003, 2.423], [3.173, 0.946, 8.976], [0.148, 7.57, 11.163], [8.137, 8.815, 1.717], [6.346, 5.556, 3.047], [6.777, 1.698, 4.129], [2.741, 5.018, 8.82], [8.692, 7.97, 5.376], [10.557, 5.236, 2.372]], "O": [[9.652, 9.282, 3.739], [8.661, 6.417, 1.898], [7.455, 5.749, 5.476], [9.214, 7.982, 10.771], [11.116, 8.897, 8.696], [8.172, 10.373, 5.666], [0.945, 1.434, 9.221], [6.748, 8.277, 3.545], [9.593, 1.678, 8.18], [1.703, 1.375, 0.989], [8.289, 3.911, 3.843], [10.441, 5.523, 11.316], [9.784, 6.956, 7.325], [6.434, 10.443, 0.811], [4.592, 10.509, 8.046], [9.902, 5.891, 4.598], [4.691, 7.775, 7.095], [0.386, 4.287, 8.426], [11.273, 8.717, 5.9], [6.645, 7.025, 0.443], [2.259, 9.992, 2.585], [4.734, 2.606, 8.312], [7.082, 3.472, 8.477], [5.487, 0.822, 10.651], [0.687, 6.915, 1.84], [0.947, 3.6, 5.255], [4.692, 5.021, 1.025], [8.091, 6.176, 9.28], [0.24, 0.384, 4.858], [8.538, 10.262, 8.794], [1.637, 10.093, 7.311], [1.65, 6.746, 4.554], [9.114, 1.283, 5.512], [4.397, 6.244, 4.136], [7.355, 8.246, 7.519], [0.451, 10.422, 0.052], [10.59, 3.043, 1.77], [2.563, 1.493, 6.69], [8.471, 0.521, 2.976], [4.988, 5.485, 9.652], [4.21, 0.125, 1.453], [9.413, 11.083, 0.354], [6.263, 1.706, 1.455], [3.128, 3.148, 10.539], [3.944, 7.786, 1.393], [2.587, 6.814, 10.439], [3.614, 8.957, 4.976], [10.652, 10.966, 7.217], [1.754, 3.987, 1.928], [9.482, 4.124, 6.445], [10.133, 2.239, 10.663], [5.153, 11.31, 4.562], [5.076, 8.363, 9.992], [6.039, 2.802, 6.07], [3.96, 5.193, 6.735], [11.066, 11.322, 2.457], [7.836, 4.097, 11.351], [6.769, 0.862, 7.713], [2.029, 6.907, 7.391], [2.868, 1.735, 3.752], [2.965, 10.53, 10.519], [5.178, 3.469, 3.507], [10.567, 8.911, 1.437]], "Si": [[5.653, 0.378, 0.731], [10.696, 10.494, 1.133], [6.19, 2.407, 7.617], [8.756, 4.774, 5.156], [0.088, 9.593, 7.233]]}}, "structure_relaxed_by_dft": {"cubic_cell_side_angstrom": 11.452, "positions_angstrom": {"Hf": [[3.339, 6.99, 5.734], [9.702, 11.211, 4.264], [8.973, 8.046, 8.705], [8.62, 0.227, 7.161], [2.286, 10.967, 0.811], [8.349, 6.045, 11.308], [4.704, 6.815, 11.238]], "La": [[0.525, 8.642, 3.532], [3.757, 2.682, 1.755], [5.731, 9.716, 6.177], [0.134, 2.038, 6.8], [5.621, 3.449, 10.524], [6.213, 6.028, 7.641], [3.639, 3.297, 5.409], [4.691, 9.383, 2.858], [0.74, 3.133, 11.102], [0.141, 5.769, 6.362], [10.603, 0.082, 9.679], [9.385, 3.918, 8.916], [8.756, 1.962, 1.015], [3.067, 8.695, 8.75], [6.275, 10.201, 9.637], [2.634, 11.218, 5.191], [0.662, 2.093, 3.237], [2.745, 5.996, 2.426], [3.167, 0.941, 8.956], [0.154, 7.564, 11.122], [8.12, 8.8, 1.713], [6.33, 5.556, 3.018], [6.744, 1.695, 4.119], [2.735, 4.987, 8.806], [8.656, 7.931, 5.348], [10.563, 5.231, 2.373]], "O": [[9.614, 9.236, 3.713], [8.672, 6.411, 1.896], [7.427, 5.714, 5.471], [9.163, 7.97, 10.759], [11.078, 8.881, 8.69], [8.166, 10.352, 5.645], [0.939, 1.427, 9.185], [6.716, 8.237, 3.558], [9.549, 1.689, 8.164], [1.692, 1.369, 0.979], [8.25, 3.875, 3.823], [10.432, 5.497, 11.248], [9.763, 6.921, 7.314], [6.411, 10.399, 0.812], [4.565, 10.493, 8.013], [9.871, 5.863, 4.58], [4.684, 7.761, 7.071], [0.393, 4.271, 8.397], [11.234, 8.709, 5.888], [6.627, 6.977, 0.485], [2.235, 9.959, 2.561], [4.721, 2.606, 8.313], [7.069, 3.471, 8.448], [5.49, 0.824, 10.605], [0.694, 6.915, 1.827], [0.967, 3.607, 5.228], [4.676, 5.004, 1.023], [8.07, 6.156, 9.26], [0.271, 0.334, 4.847], [8.495, 10.241, 8.758], [1.642, 10.078, 7.312], [1.626, 6.725, 4.545], [9.13, 1.287, 5.49], [4.362, 6.166, 4.163], [7.344, 8.218, 7.482], [0.443, 10.405, 0.037], [10.557, 3.038, 1.785], [2.574, 1.522, 6.671], [8.412, 0.48, 2.969], [4.974, 5.463, 9.63], [4.195, 0.125, 1.429], [9.356, 11.043, 0.348], [6.249, 1.711, 1.44], [3.121, 3.141, 10.529], [3.954, 7.761, 1.408], [2.586, 6.802, 10.435], [3.587, 8.93, 4.951], [10.627, 10.955, 7.212], [1.737, 3.987, 1.929], [9.469, 4.087, 6.422], [10.101, 2.223, 10.646], [5.163, 11.28, 4.527], [5.11, 8.308, 9.954], [6.002, 2.833, 6.043], [3.92, 5.179, 6.747], [11.004, 11.316, 2.447], [7.816, 4.083, 11.344], [6.738, 0.862, 7.643], [2.014, 6.906, 7.379], [2.866, 1.718, 3.73], [2.968, 10.466, 10.485], [5.154, 3.457, 3.477], [10.545, 8.891, 1.434]], "Si": [[5.646, 0.376, 0.721], [10.658, 10.474, 1.119], [6.163, 2.412, 7.584], [8.727, 4.738, 5.137], [0.091, 9.576, 7.228]]}}, "run_times": ["melt and quench on the learned potential PET-MAD-S 1.6 (with VASP's single points, to correct its pressure), 6 runs (98 to 101 atoms): 3,596 to 10,322 s each on 4 vCPUs (Intel Xeon).", "r²SCAN+rVV10 relaxation in VASP, 6 runs (98 to 101 atoms): 608 to 4,588 s each on 16 vCPUs (AMD EPYC).", "r²SCAN response to a field in VASP, 4 runs (98 to 101 atoms): 3,621 to 5,949 s each on 16 vCPUs (AMD EPYC).", "r²SCAN+rVV10 force constants in VASP, 4 runs (98 to 101 atoms): 943 to 1,895 s each on 16 vCPUs (AMD EPYC, Intel Xeon).", "r²SCAN+rVV10 elastic constants in VASP, 6 runs (98 to 101 atoms): 2,338 to 4,391 s each on 16 vCPUs (AMD EPYC).", "HSE06 levels in VASP, 4 runs (98 to 101 atoms): 601 to 1,338 s each on 16 vCPUs (AMD EPYC, Intel Xeon).", "r²SCAN optical spectrum in VASP, 4 runs (98 to 101 atoms): 1,525 to 1,912 s each on 16 vCPUs (AMD EPYC)."]}